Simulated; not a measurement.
{"formula": "Ni6GeSb", "space_group": "P4/mmm", "property": "Bader charges", "method": {"name": "r²SCAN, with Bader's analysis of the density", "program": "our DFT code", "known_error": "In our tests on over 100 crystals, our DFT code's and VASP's mean charges of an element differed by 0.01 e in the median, and by about 0.3 e at most, in perchlorates, where our DFT code's match a calculation with all the electrons."}, "notes": ["Sites are numbered by element in the order of the structure's list, and are given only where an element's atoms differ by 0.05 e or more.", "A Bader charge is not an oxidation state: in a salt it's usually smaller, and in an alloy it also counts how the atoms share the space.", "Our own script averages the atoms' charges, and gives any maximum of the density on a bond between two like atoms of a non-metal or metalloid to those atoms.", "Electrons between the atoms, as in an electride, count as an atom's unless the density has a maximum there.", "The values leave out spin–orbit coupling."], "values": {"mean_charges_e": {"Ni": -0.09, "Ge": 0.2, "Sb": 0.35}, "charges_of_unlike_sites_e": {"Ni1": -0.05, "Ni2": -0.13, "Ni3": -0.09}, "mean_basin_volumes_Å3": {"Ni": 11.0, "Ge": 12.6, "Sb": 15.8}}, "structure": {"cell": {"a": 3.623, "c": 7.19}, "sites": [["Ni", "1a", 0, 0, 0], ["Ni", "1b", 0, 0, 0.5], ["Ni", "4i", 0, 0.5, 0.2382], ["Ge", "1c", 0.5, 0.5, 0], ["Sb", "1d", 0.5, 0.5, 0.5]], "relaxed_in": "r²SCAN", "starting_structure": "a calculated one from the Alexandria database"}, "ground_state": {"method": "r²SCAN", "program": "our DFT code", "energy_above_hull_meV_per_atom": 24, "magnetic_order": "none"}, "run_times": {"this_property": ["Our DFT code, r²SCAN single point with Bader charges (8 atoms, 968 k-points): 33 s on 4 vCPUs (AMD EPYC)."]}}